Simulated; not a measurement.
{"material": "amorphous Ge₄₃Se₃₃Te₂₄", "family": "infrared chalcogenide glasses", "design": {"base": "Ge", "second": "Se", "second_percent": 33, "third": "Te", "third_percent": 24, "fourth": null, "fourth_percent": 0}, "nominal_atomic_percent": {"Ge": 43.0, "Se": 33.0, "Te": 24.0}, "method": "One cell of this glass, which learned potentials quenched from the melt and DFT then relaxed. One cell's values scatter about the glass's. The melts were cooled under a load, which was chosen to bring six trial glasses near their measured densities. So fast a quench leaves more disorder than a real glass has, and the composition may really crystallise or unmix. VASP then calculated the cells in r²SCAN+rVV10 at one k-point, without spin. A cell counts as relaxed if no force is over 0.15 eV/Å. A learned potential proposes how the ions follow a strain or a field, and directions in which it slides are pinned. That can leave one cell's modulus a fifth too high. The moduli are Voigt's averages, an upper bound. Neighbours are counted within 0.4 Å of the sum of their covalent radii but not across four-membered rings, and their means are over the atoms. The mean bond length averages each kind of bond's median. The formation energy is from the elements' crystals and molecules, whose runs had their own cutoff and k-meshes, with no correction. The electrons' responses are plain r²SCAN's. The spectrum is of independent electrons on a finer mesh, with the empty bands raised by HSE06's shift. Tauc's line is fitted where α is 100,000 to 400,000 per cm. The index is at 1550 nm, from that spectrum alone. The index leaves out the defects' absorption, below the Tauc gap or under 0.25 eV in r²SCAN. A nearly gapless cell's index can be a fifth from the others'.", "check_against_measurements": {"summary": "Against measurements on chalcogenide films and glasses, this method's mean error, and its root-mean-square error in a change, were: density 3% low and 4% (32 cases, and 1 with no value); Young's modulus 14% low and 20% (32 cases); index 7% high and 11% (18 cases); dielectric constant κ 4% high and 24% (8 cases, and 2 with no value); Tauc gap 22% low and 29% (27 cases). Over amorphous materials of all sorts, they were 1% high and 2% for 50 bond lengths, and 1% high and 13% for 53 coordination numbers. Between like materials the Tauc gap did no better than predicting no change. There were too few cases to judge dielectric constant κ. No formation energy or thermal conductivity was compared.", "properties": {"density": {"bar": "met", "least_change_taken_as_resolved": "10%"}, "Young's modulus": {"bar": "missed, with an error in a change of 20%, against a bar of 13% and 44% for predicting no change", "least_change_taken_as_resolved": "22%"}, "refractive index": {"bar": "missed, with an error in a change of 11%, against a bar of 3.5% and 22% for predicting no change", "least_change_taken_as_resolved": "13%"}, "mean bond length": {"bar": "missed, with an error in a change of 2.7% among films, against a bar of 2% and 22% for predicting no change", "least_change_taken_as_resolved": "4%"}, "mean coordination number": {"bar": "missed, with an error in a change of 13% (15% among films), against a bar of 10% and 69% for predicting no change", "least_change_taken_as_resolved": "17%"}}, "failed": {"Tauc gap, between like materials": "an error in a change of 29%, against a bar of 9% and 24% for predicting no change"}}, "atoms_in_the_cell": {"Ge": 43, "Se": 33, "Te": 24}, "density_g_per_cm3": 5.006, "youngs_modulus_gpa": 24.738, "mean_coordination": 2.82, "mean_bond_length_angstrom": 2.563, "formation_energy_ev_per_atom": -0.079, "static_dielectric_constant": 25.456, "refractive_index": 3.739, "tauc_gap_ev": 0.75, "bulk_modulus_gpa": 20.416, "shear_modulus_gpa": 9.529, "electronic_dielectric_constant": 12.507, "hse06_gap_between_levels_at_gamma_ev": 0.797, "failures": [], "structure_from_the_learned_potential": {"cubic_cell_side_angstrom": 14.287, "positions_angstrom": {"Ge": [[13.476, 12.443, 4.123], [1.026, 4.822, 6.884], [8.366, 11.6, 8.613], [11.364, 6.667, 0.869], [6.683, 10.343, 11.576], [3.844, 1.247, 7.524], [12.423, 8.414, 13.628], [8.048, 4.136, 10.844], [0.197, 0.607, 12.497], [0.223, 10.651, 12.027], [3.422, 1.965, 4.02], [6.789, 13.945, 6.767], [3.17, 12.916, 10.783], [3.333, 2.099, 10.968], [3.067, 9.256, 9.945], [11.214, 4.014, 13.254], [0.275, 0.407, 2.247], [3.723, 4.269, 7.055], [5.805, 7.065, 10.648], [6.334, 3.615, 7.069], [1.268, 6.926, 12.291], [3.288, 7.23, 2.098], [8.483, 6.562, 6.933], [11.248, 5.914, 4.419], [7.777, 0.988, 2.443], [12.303, 5.013, 9.55], [1.903, 12.228, 6.776], [5.26, 0.989, 2.659], [12.042, 1.754, 10.821], [1.856, 9.824, 3.891], [3.486, 0.58, 13.843], [4.523, 4.042, 9.923], [5.506, 8.863, 0.405], [11.988, 2.512, 7.057], [9.849, 13.162, 4.72], [9.129, 9.025, 4.506], [2.521, 7.185, 8.765], [0.559, 6.173, 3.365], [6.952, 5.515, 3.733], [10.7, 10.176, 11.042], [10.751, 13.276, 7.069], [6.573, 12.176, 0.863], [11.861, 11.826, 14.143]], "Se": [[10.621, 3.132, 9.133], [2.87, 8.866, 12.259], [13.292, 0.534, 4.27], [10.384, 9.707, 13.538], [1.92, 2.106, 2.111], [1.784, 13.014, 12.984], [5.354, 11.572, 13.126], [13.182, 0.68, 0.367], [0.959, 12.389, 2.527], [4.912, 0.47, 11.757], [12.204, 4.398, 1.121], [12.656, 0.169, 7.737], [4.898, 13.321, 7.995], [6.644, 2.621, 9.269], [3.125, 9.518, 1.592], [10.699, 11.081, 7.95], [4.348, 6.633, 7.398], [6.214, 1.646, 5.63], [8.602, 11.735, 11.174], [2.478, 7.285, 4.405], [14.001, 11.147, 5.985], [8.21, 13.858, 0.54], [5.785, 4.816, 11.955], [2.302, 0.747, 5.67], [1.944, 2.512, 12.889], [2.096, 5.514, 10.392], [5.484, 6.554, 1.564], [9.725, 1.078, 3.817], [13.969, 3.419, 8.401], [13.115, 3.977, 11.759], [13.8, 10.177, 0.298], [3.972, 4.23, 4.5], [7.158, 8.207, 12.502]], "Te": [[1.806, 0.608, 9.428], [8.714, 4.199, 5.915], [1.282, 10.954, 9.229], [6.783, 7.937, 5.519], [1.52, 5.674, 1.024], [5.489, 10.03, 9.257], [5.161, 2.773, 0.735], [10.058, 1.785, 12.738], [8.354, 6.687, 9.523], [3.701, 10.622, 5.608], [10.781, 7.702, 6.452], [7.809, 3.423, 1.447], [0.341, 7.352, 7.377], [7.529, 10.002, 1.81], [9.188, 6.898, 2.707], [4.372, 12.947, 2.024], [7.455, 12.153, 4.983], [12.867, 7.83, 3.262], [14.039, 4.117, 4.693], [9.745, 6.072, 12.941], [8.78, 0.081, 8.447], [12.331, 12.327, 11.42], [11.192, 11.503, 3.218], [13.301, 8.185, 11.127]]}}, "structure_relaxed_by_dft": {"cubic_cell_side_angstrom": 14.287, "positions_angstrom": {"Ge": [[13.554, 12.485, 4.103], [0.734, 5.031, 6.805], [8.555, 11.386, 8.56], [11.358, 6.686, 1.021], [6.654, 10.348, 11.567], [4.043, 1.181, 7.597], [12.457, 8.466, 13.816], [8.28, 4.216, 10.941], [0.31, 0.736, 12.49], [0.252, 10.819, 12.11], [3.497, 2.011, 4.063], [6.89, 13.791, 6.692], [3.3, 12.962, 10.845], [3.605, 2.215, 11.068], [3.085, 9.389, 9.833], [11.196, 4.017, 13.282], [0.347, 0.516, 2.281], [3.269, 4.296, 6.935], [5.796, 6.993, 10.706], [5.966, 3.253, 7.28], [1.509, 7.191, 12.276], [2.96, 7.314, 1.693], [8.359, 6.566, 6.891], [11.053, 5.798, 4.389], [7.875, 0.974, 2.387], [12.285, 5.018, 9.722], [1.925, 12.2, 6.735], [5.381, 0.972, 2.834], [11.985, 1.718, 10.843], [1.63, 9.614, 3.86], [3.613, 0.598, 13.936], [4.919, 4.103, 10.008], [5.355, 8.878, 0.259], [12.044, 2.57, 7.163], [10.005, 13.152, 4.681], [9.092, 8.93, 4.344], [2.444, 7.268, 8.751], [0.319, 5.884, 3.087], [6.965, 5.268, 3.74], [10.732, 10.094, 11.055], [10.928, 13.263, 7.038], [6.565, 12.101, 0.902], [11.663, 11.861, 14.191]], "Se": [[10.577, 3.164, 9.177], [3.034, 9.08, 12.199], [13.329, 0.569, 4.288], [10.355, 9.65, 13.542], [1.932, 2.303, 2.23], [1.812, 13.028, 12.949], [5.353, 11.683, 13.088], [13.311, 0.804, 0.354], [1.077, 12.525, 2.54], [5.067, 0.484, 11.877], [11.981, 4.351, 1.246], [12.769, 0.235, 7.778], [4.985, 13.196, 7.92], [6.863, 2.495, 9.49], [2.946, 9.666, 1.557], [10.962, 11.062, 7.922], [4.103, 6.605, 7.227], [6.513, 1.49, 5.539], [8.64, 11.656, 11.171], [2.298, 7.054, 4.022], [13.956, 11.253, 6.031], [8.293, 13.705, 0.61], [6.045, 4.812, 12.115], [2.381, 0.894, 5.787], [2.143, 2.541, 12.966], [2.207, 5.657, 10.528], [5.12, 6.537, 1.168], [9.861, 1.06, 3.718], [14.012, 3.523, 8.503], [13.15, 3.857, 11.883], [13.663, 10.335, 0.461], [4.059, 4.279, 4.535], [7.099, 8.216, 12.532]], "Te": [[2.069, 0.758, 9.452], [8.505, 4.205, 5.863], [1.222, 11.097, 9.302], [6.718, 7.895, 5.345], [0.982, 5.99, 0.439], [5.571, 9.953, 9.174], [5.12, 2.835, 0.88], [9.974, 1.821, 12.758], [8.326, 6.76, 9.482], [3.487, 10.316, 5.636], [10.706, 7.629, 6.389], [7.817, 3.419, 1.337], [0.103, 7.507, 7.598], [7.517, 9.854, 1.683], [9.008, 6.893, 2.443], [4.532, 12.884, 2.315], [7.676, 11.991, 4.997], [12.716, 7.746, 3.267], [13.522, 4.144, 4.792], [9.856, 6.147, 12.821], [8.837, 14.138, 8.445], [12.308, 12.305, 11.434], [11.303, 11.426, 3.223], [13.388, 8.063, 11.355]]}}, "run_times": ["melt and quench on a learned NEP in LAMMPS, and an anneal on PET-MAD-S 1.6, 6 runs (100 atoms): 1,170 to 2,576 s each on 4 vCPUs (AMD EPYC).", "r²SCAN+rVV10 relaxation in VASP, 6 runs (100 atoms): 649 to 1,205 s each on 16 vCPUs (AMD EPYC, Intel Xeon).", "r²SCAN response to a field in VASP, 4 runs (100 atoms): 2,446 to 4,501 s each on 16 vCPUs (AMD EPYC).", "r²SCAN+rVV10 force constants in VASP, 4 runs (100 atoms): 623 to 1,078 s each on 16 vCPUs (AMD EPYC, Intel Xeon).", "r²SCAN+rVV10 elastic constants in VASP, 6 runs (100 atoms): 513 to 1,763 s each on 16 vCPUs (AMD EPYC, Intel Xeon).", "HSE06 levels in VASP, 4 runs (100 atoms): 218 to 398 s each on 16 vCPUs (AMD EPYC, Intel Xeon).", "r²SCAN optical spectrum in VASP, 4 runs (100 atoms): 503 to 778 s each on 16 vCPUs (AMD EPYC, Intel Xeon)."]}